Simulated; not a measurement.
{"formula": "In3SbTe2", "space_group": "P-3m1", "property": "plasma frequency and Fermi velocity", "method": {"name": "r²SCAN+rVV10", "program": "The DFT code and BoltzTraP2 26.3.1", "known_error": "In our tests on 28 metals, its plasma frequencies missed the measured ones by 13% in the median and were mostly too high, most of all in the magnets Fe and FeSn, at 1.7 and 2.6 times the measured."}, "notes": ["BoltzTraP2 interpolated the bands from 846 irreducible k-points. The sums over the Fermi surface are at 300 K, without spin–orbit coupling. The plasma frequency is Drude's, unscreened. All electrons are taken to have one mean free path λ, which isn't calculated. Correlations that make electrons heavier are left out."], "caution": "The crystal's structure or ground state is in some doubt; see the notes after the results.", "structure": {"cell": {"a": 4.343, "c": 10.575}, "sites": [["In", "1a", 0, 0, 0], ["In", "2d", "1/3", "2/3", 0.3453], ["Sb", "1b", 0, 0, 0.5], ["Te", "2d", "1/3", "2/3", 0.8313]], "relaxed_in": "r²SCAN+rVV10", "starting_structure": "a calculated one from the Alexandria database"}, "values": {"plasma_frequency_eV": 5.7, "rms_fermi_velocity_1e5_m_per_s": 11.9, "resistivity_times_mean_free_path_1e-16_ohm_m2": 18.5}, "ground_state": {"method": "r²SCAN+rVV10", "program": "dft", "energy_above_hull_meV_per_atom": 53, "magnetic_order": "none"}, "notes_on_the_results": {"notes": ["On their own k-mesh, these sums have 0.25 states per eV and atom at the Fermi level.", "The resistivity times λ is 18.4 × 10⁻¹⁶ Ω m² in the ab plane and 18.8 along c, with a harmonic mean of 18.5.", "The remaining notes are on the crystal's structure and ground state.", "Another structure of this formula, one from the Materials Project in space group Immm, lies 9 meV per atom below the crystal."]}, "run_times": {"this_property": ["r²SCAN+rVV10 single point with band energies (6 atoms, 243 k-points, bands at 60 k-points): 14 s on 4 vCPUs (AMD EPYC).", "r²SCAN+rVV10 single point with band energies, 6 runs (6 atoms, 243 k-points): from 9 s (bands at 119 k-points) to 16 s (bands at 846 k-points) on 16 vCPUs (AMD EPYC), summing to 75 s.", "BoltzTraP2, band interpolation and Boltzmann transport, 4 runs (6 atoms, 5 bands): from 11 s (303 irreducible k-points) to 13 s (119 irreducible k-points) on 4 vCPUs (Intel Xeon), summing to 48 s.", "Together these used 24 vCPU-minutes."]}}